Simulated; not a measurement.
{"formula": "CaMnSi", "space_group": "P4/nmm", "property": "altermagnetism and spin splitting", "method": {"name": "r²SCAN", "program": "dft", "known_error": "Its classing of a given order agreed with a second analysis for all 137 antiferromagnets in our tests, so it is as sure as the calculated order and structure."}, "notes": ["These values belong to the calculated collinear order, which may well not be the real one, and another order would have others.", "In the calculated order, spins are opposed in all of the Mn–Mn pairs at 2.97 Å and in none at 4.20 Å. The real crystal's pattern can be another.", "The remaining notes are on the crystal's structure and ground state.", "r²SCAN can choose the wrong magnetic order, or give one to a crystal that really has none."], "caution": "The crystal's structure or ground state is in some doubt; see the notes after the results.", "values": {"is_altermagnet": false, "largest_spin_moment_within_a_sphere_μB": 3.75}, "measured": ["Measured: ordered moment 3.3 μB (for Mn, roughly, by neutron diffraction).", "Measured: ordered moment 3.27 μB (powder, for Mn, neutron diffraction)."], "structure": {"origin_choice": 2, "cell": {"a": 4.198, "c": 7.062}, "sites": [["Ca", "2c", 0.25, 0.25, 0.3326], ["Mn", "2a", 0.75, 0.25, 0], ["Si", "2c", 0.25, 0.25, 0.7908]], "relaxed_in": "r²SCAN", "starting_structure": "a measured one from the Crystallography Open Database"}, "ground_state": {"method": "r²SCAN", "program": "dft", "energy_above_hull_meV_per_atom": 0, "magnetic_order": "antiferromagnetic"}, "notes_on_the_results": {"notes": ["It isn't an altermagnet, since a translation takes one spin's atoms to the other's, which makes the two spins' bands the same at every k-point. None of the orders that were searched is one.", "The remaining notes are on the crystal's structure and ground state.", "Calculated moments can open a gap as narrow as this crystal's in one that is really a metal, as r²SCAN's do in TaSe₂, though a real gap may also be wider."]}}